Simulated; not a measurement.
{"formula": "Ba3MgGe2O8", "space_group": "P-3m1", "property": "electronic permittivity and Born charges", "method": {"name": "HSE06 perturbation theory, with the ions held, on the structure from r²SCAN", "program": "dft", "known_error": "In our tests of HSE06 on 19 crystals without moments, the electronic permittivity was typically 2% from the measured one, and at worst 35% too low."}, "notes": ["The indices and the reflectance, at normal incidence, hold well below the gap and above the vibrations, and the polarisability is by Clausius and Mossotti's relation. A single permittivity is a mean over directions, and the single index and the reflectance follow from the mean electronic permittivity. The principal indices are listed lowest first, and the birefringence is their spread.", "Tensors have x along a and y in the plane of a and b, and a Born tensor is that of the atom at its site's listed position, with a row for each direction of the field. An element's sites are numbered in the structure's order.", "The remaining notes are on the crystal's structure and ground state.", "The gap in r²SCAN is typically 20 to 30% too narrow, by our tests."], "caution": "Some of these results are doubtful; see the notes after them.", "values": {"electronic_permittivity": 3.33, "refractive_index": 1.83, "principal_refractive_indices": [1.805, 1.805, 1.864], "birefringence": 0.059, "reflectance_below_the_gap": 0.085, "electronic_polarisability_Å3_per_formula_unit": 21.9, "electronic_permittivity_tensor": [[3.26, 0, 0], [0, 3.26, 0], [0, 0, 3.47]], "born_charges_e": [{"site": "Ba1", "mean": 2.71, "tensor": [[2.64, 0, 0], [0, 2.64, 0], [0, 0, 2.86]]}, {"site": "Ba2", "mean": 2.74, "tensor": [[2.61, 0, 0], [0, 2.61, 0], [0, 0, 3.01]]}, {"site": "Mg", "mean": 2.44, "tensor": [[2.45, 0, 0], [0, 2.45, 0], [0, 0, 2.41]]}, {"site": "Ge", "mean": 2.98, "tensor": [[2.87, 0, 0], [0, 2.87, 0], [0, 0, 3.21]]}, {"site": "O1", "mean": -1.99, "tensor": [[-1.51, 0, 0], [0, -1.51, 0], [0, 0, -2.94]]}, {"site": "O2", "mean": -2.11, "tensor": [[-2.29, 0.21, -0.2], [0.21, -2.05, 0.11], [-0.19, 0.11, -1.97]]}]}, "structure": {"cell": {"a": 5.728, "c": 7.385}, "sites": [["Ba", "1a", 0, 0, 0], ["Ba", "2d", "1/3", "2/3", 0.3395], ["Mg", "1b", 0, 0, 0.5], ["Ge", "2d", "1/3", "2/3", 0.7715], ["O", "2d", "1/3", "2/3", 0.0041], ["O", "6i", 0.1689, 0.8311, 0.6773]], "relaxed_in": "r²SCAN", "starting_structure": "a calculated one from the Alexandria database"}, "ground_state": {"method": "r²SCAN", "program": "dft", "energy_above_hull_meV_per_atom": 8, "magnetic_order": "none"}, "notes_on_the_results": {"notes": ["The structure's stability wasn't tested in HSE06. In r²SCAN a vibration at Γ is imaginary, at 41i cm⁻¹."]}, "run_times": {"this_property": ["HSE06 single point (14 atoms, 18 k-points): 12 s on 16 vCPUs (AMD EPYC).", "HSE06 DFPT permittivity and Born charges with their ground state (14 atoms, 18 k-points, further k-points of its own for the field's response): 43 s on 16 vCPUs (AMD EPYC).", "Together these used 15 vCPU-minutes."]}}